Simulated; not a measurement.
{"formula": "Al11O15N", "space_group": "P1", "property": "Raman spectrum", "method": {"name": "harmonic modes at Γ, from force constants, Born charges and Raman tensors by perturbation theory in r²SCAN, with Placzek's formula for a powder's areas at 532 nm and 300 K, off resonance", "program": "The DFT code for the Raman tensors for the vibrations, the Born charges and the permittivity for the crystal's structure, with our own scripts for the modes, their symmetries and their areas", "known_error": "In our tests on 40 insulators, half of 110 measured Raman lines were met within 1.4%, and nine in ten within 7%; the line of largest area was the one that is measured strongest in 8 of 10 crystals (whose spectra we took from memory), and no efficiency was set against a measured one."}, "notes": ["Strongest means of largest area. Widths aren't calculated, and a narrow line may stand taller.", "Only a few kinds of bond are examined in naming a mode's motion, so it may also stretch others.", "Stability away from Γ wasn't calculated.", "The remaining notes are on the crystal's structure and ground state.", "The gap in r²SCAN is typically 20 to 30% too narrow, by our tests."], "caution": "Some of these results are doubtful; see the notes after them.", "values": {"lines_allowed_by_symmetry": 78, "strongest_line_cm-1": 448, "strongest_line_percent_of_area": 7, "strongest_line_efficiency_1e-9_per_cm_per_sr": 2.1, "total_efficiency_1e-9_per_cm_per_sr": 32, "lines": [{"frequency_cm-1": 208, "symmetry": "A", "area_percent_of_strongest": 10, "kinetic_energy_and_motion": "Al 52%, O 48%"}, {"frequency_cm-1": 220, "symmetry": "A", "area_percent_of_strongest": 95, "kinetic_energy_and_motion": "Al 66%, O 34%"}, {"frequency_cm-1": 226, "symmetry": "A", "area_percent_of_strongest": 9, "kinetic_energy_and_motion": "Al 69%, O 29%"}, {"frequency_cm-1": 233, "symmetry": "A", "area_percent_of_strongest": 9, "kinetic_energy_and_motion": "Al 57%, O 40%"}, {"frequency_cm-1": 247, "symmetry": "A", "area_percent_of_strongest": 9, "kinetic_energy_and_motion": "O 51%, Al 49%"}, {"frequency_cm-1": 259, "symmetry": "A", "area_percent_of_strongest": 3, "kinetic_energy_and_motion": "Al 76%, O 23%"}, {"frequency_cm-1": 262, "symmetry": "A", "area_percent_of_strongest": 7, "kinetic_energy_and_motion": "Al 72%, O 26%"}, {"frequency_cm-1": 274, "symmetry": "A", "area_percent_of_strongest": 6, "kinetic_energy_and_motion": "Al 75%, O 19%"}, {"frequency_cm-1": 282, "symmetry": "A", "area_percent_of_strongest": 34, "kinetic_energy_and_motion": "Al 71%, O 29%"}, {"frequency_cm-1": 286, "symmetry": "A", "area_percent_of_strongest": 32, "kinetic_energy_and_motion": "Al 62%, O 38%"}, {"frequency_cm-1": 298, "symmetry": "A", "area_percent_of_strongest": 2, "kinetic_energy_and_motion": "Al 51%, O 49%"}, {"frequency_cm-1": 306, "symmetry": "A", "area_percent_of_strongest": 2, "kinetic_energy_and_motion": "Al 62%, O 36%"}, {"frequency_cm-1": 313, "symmetry": "A", "area_percent_of_strongest": 27, "kinetic_energy_and_motion": "O 52%, Al 48%"}, {"frequency_cm-1": 320, "symmetry": "A", "area_percent_of_strongest": 26, "kinetic_energy_and_motion": "Al 58%, O 42%"}, {"frequency_cm-1": 323, "symmetry": "A", "area_percent_of_strongest": 52, "kinetic_energy_and_motion": "Al 51%, O 47%"}, {"frequency_cm-1": 330, "symmetry": "A", "area_percent_of_strongest": 32, "kinetic_energy_and_motion": "Al 62%, O 37%"}, {"frequency_cm-1": 334, "symmetry": "A", "area_percent_of_strongest": 35, "kinetic_energy_and_motion": "O 50%, Al 50%"}, {"frequency_cm-1": 347, "symmetry": "A", "area_percent_of_strongest": 4, "kinetic_energy_and_motion": "Al 54%, O 43%"}, {"frequency_cm-1": 350, "symmetry": "A", "area_percent_of_strongest": 7, "kinetic_energy_and_motion": "Al 57%, O 41%"}, {"frequency_cm-1": 354, "symmetry": "A", "area_percent_of_strongest": 15, "kinetic_energy_and_motion": "Al 53%, O 45%"}, {"frequency_cm-1": 358, "symmetry": "A", "area_percent_of_strongest": 20, "kinetic_energy_and_motion": "Al 62%, O 37%"}, {"frequency_cm-1": 365, "symmetry": "A", "area_percent_of_strongest": 11, "kinetic_energy_and_motion": "O 64%, Al 35%"}, {"frequency_cm-1": 366, "symmetry": "A", "area_percent_of_strongest": 1, "kinetic_energy_and_motion": "Al 75%, O 24%"}, {"frequency_cm-1": 377, "symmetry": "A", "area_percent_of_strongest": 34, "kinetic_energy_and_motion": "O 60%, Al 39%"}, {"frequency_cm-1": 380, "symmetry": "A", "area_percent_of_strongest": 42, "kinetic_energy_and_motion": "O 60%, Al 40%"}, {"frequency_cm-1": 389, "symmetry": "A", "area_percent_of_strongest": 48, "kinetic_energy_and_motion": "O 73%, Al 22%"}, {"frequency_cm-1": 397, "symmetry": "A", "area_percent_of_strongest": 30, "kinetic_energy_and_motion": "O 73%, Al 26%"}, {"frequency_cm-1": 399, "symmetry": "A", "area_percent_of_strongest": 53, "kinetic_energy_and_motion": "O 75%, Al 25%"}, {"frequency_cm-1": 406, "symmetry": "A", "area_percent_of_strongest": 25, "kinetic_energy_and_motion": "O 62%, Al 36%"}, {"frequency_cm-1": 410, "symmetry": "A", "area_percent_of_strongest": 8, "kinetic_energy_and_motion": "O 61%, Al 38%"}, {"frequency_cm-1": 414, "symmetry": "A", "area_percent_of_strongest": 10, "kinetic_energy_and_motion": "Al 59%, O 40%"}, {"frequency_cm-1": 425, "symmetry": "A", "area_percent_of_strongest": 12, "kinetic_energy_and_motion": "O 76%, Al 22%"}, {"frequency_cm-1": 448, "symmetry": "A", "area_percent_of_strongest": 100, "kinetic_energy_and_motion": "O 76%, Al 24%"}, {"frequency_cm-1": 458, "symmetry": "A", "area_percent_of_strongest": 12, "kinetic_energy_and_motion": "O 71%, Al 24%; stretches Al–O"}, {"frequency_cm-1": 466, "symmetry": "A", "area_percent_of_strongest": 7, "kinetic_energy_and_motion": "O 60%, Al 39%"}, {"frequency_cm-1": 474, "symmetry": "A", "area_percent_of_strongest": 6, "kinetic_energy_and_motion": "O 67%, Al 32%; stretches Al–O"}, {"frequency_cm-1": 477, "symmetry": "A", "area_percent_of_strongest": 11, "kinetic_energy_and_motion": "O 65%, Al 33%"}, {"frequency_cm-1": 489, "symmetry": "A", "area_percent_of_strongest": 6, "kinetic_energy_and_motion": "O 66%, Al 34%"}, {"frequency_cm-1": 500, "symmetry": "A", "area_percent_of_strongest": 8, "kinetic_energy_and_motion": "O 60%, Al 40%; stretches Al–O"}, {"frequency_cm-1": 503, "symmetry": "A", "area_percent_of_strongest": 8, "kinetic_energy_and_motion": "O 72%, Al 28%; stretches Al–O"}, {"frequency_cm-1": 510, "symmetry": "A", "area_percent_of_strongest": 7, "kinetic_energy_and_motion": "O 65%, Al 34%; stretches Al–O"}, {"frequency_cm-1": 521, "symmetry": "A", "area_percent_of_strongest": 13, "kinetic_energy_and_motion": "O 64%, Al 35%"}, {"frequency_cm-1": 526, "symmetry": "A", "area_percent_of_strongest": 9, "kinetic_energy_and_motion": "O 56%, Al 44%; stretches Al–O"}, {"frequency_cm-1": 533, "symmetry": "A", "area_percent_of_strongest": 8, "kinetic_energy_and_motion": "O 57%, Al 41%; stretches Al–O"}, {"frequency_cm-1": 535, "symmetry": "A", "area_percent_of_strongest": 10, "kinetic_energy_and_motion": "O 58%, Al 41%"}, {"frequency_cm-1": 551, "symmetry": "A", "area_percent_of_strongest": 24, "kinetic_energy_and_motion": "O 64%, Al 34%; stretches Al–O"}, {"frequency_cm-1": 562, "symmetry": "A", "area_percent_of_strongest": 5, "kinetic_energy_and_motion": "O 67%, Al 28%"}, {"frequency_cm-1": 569, "symmetry": "A", "area_percent_of_strongest": 5, "kinetic_energy_and_motion": "O 73%, Al 25%; stretches Al–O"}, {"frequency_cm-1": 578, "symmetry": "A", "area_percent_of_strongest": 7, "kinetic_energy_and_motion": "O 57%, Al 43%; stretches Al–O"}, {"frequency_cm-1": 586, "symmetry": "A", "area_percent_of_strongest": 13, "kinetic_energy_and_motion": "O 68%, Al 31%"}, {"frequency_cm-1": 591, "symmetry": "A", "area_percent_of_strongest": 6, "kinetic_energy_and_motion": "Al 54%, O 45%"}, {"frequency_cm-1": 605, "symmetry": "A", "area_percent_of_strongest": 13, "kinetic_energy_and_motion": "O 77%, Al 22%; stretches Al–O"}, {"frequency_cm-1": 614, "symmetry": "A", "area_percent_of_strongest": 35, "kinetic_energy_and_motion": "O 68%, Al 32%; stretches Al–O"}, {"frequency_cm-1": 615, "symmetry": "A", "area_percent_of_strongest": 36, "kinetic_energy_and_motion": "O 69%, Al 29%; stretches Al–O"}, {"frequency_cm-1": 625, "symmetry": "A", "area_percent_of_strongest": 13, "kinetic_energy_and_motion": "O 66%, Al 31%; stretches Al–O"}, {"frequency_cm-1": 632, "symmetry": "A", "area_percent_of_strongest": 7, "kinetic_energy_and_motion": "Al 63%, O 35%; stretches Al–O"}, {"frequency_cm-1": 637, "symmetry": "A", "area_percent_of_strongest": 6, "kinetic_energy_and_motion": "Al 59%, O 40%; stretches Al–O"}, {"frequency_cm-1": 639, "symmetry": "A", "area_percent_of_strongest": 9, "kinetic_energy_and_motion": "Al 50%, O 50%"}, {"frequency_cm-1": 647, "symmetry": "A", "area_percent_of_strongest": 28, "kinetic_energy_and_motion": "O 60%, Al 38%; stretches Al–O"}, {"frequency_cm-1": 650, "symmetry": "A", "area_percent_of_strongest": 15, "kinetic_energy_and_motion": "O 75%, Al 23%; stretches Al–O"}, {"frequency_cm-1": 655, "symmetry": "A", "area_percent_of_strongest": 21, "kinetic_energy_and_motion": "O 63%, Al 34%; stretches Al–O"}, {"frequency_cm-1": 659, "symmetry": "A", "area_percent_of_strongest": 16, "kinetic_energy_and_motion": "Al 53%, O 44%; stretches Al–O"}, {"frequency_cm-1": 663, "symmetry": "A", "area_percent_of_strongest": 27, "kinetic_energy_and_motion": "O 61%, Al 37%; stretches Al–O"}, {"frequency_cm-1": 674, "symmetry": "A", "area_percent_of_strongest": 8, "kinetic_energy_and_motion": "O 72%, Al 26%; stretches Al–O"}, {"frequency_cm-1": 683, "symmetry": "A", "area_percent_of_strongest": 10, "kinetic_energy_and_motion": "O 67%, Al 31%; stretches Al–O"}, {"frequency_cm-1": 692, "symmetry": "A", "area_percent_of_strongest": 20, "kinetic_energy_and_motion": "O 68%, Al 31%; stretches Al–O"}, {"frequency_cm-1": 708, "symmetry": "A", "area_percent_of_strongest": 16, "kinetic_energy_and_motion": "O 62%, Al 32%; stretches Al–O"}, {"frequency_cm-1": 719, "symmetry": "A", "area_percent_of_strongest": 8, "kinetic_energy_and_motion": "O 47%, N 40%"}, {"frequency_cm-1": 757, "symmetry": "A", "area_percent_of_strongest": 22, "kinetic_energy_and_motion": "O 78%; stretches Al–O"}, {"frequency_cm-1": 764, "symmetry": "A", "area_percent_of_strongest": 15, "kinetic_energy_and_motion": "N 56%, O 27%, Al 16%; stretches Al–N"}, {"frequency_cm-1": 774, "symmetry": "A", "area_percent_of_strongest": 25, "kinetic_energy_and_motion": "O 72%, Al 24%; stretches Al–O"}, {"frequency_cm-1": 784, "symmetry": "A", "area_percent_of_strongest": 23, "kinetic_energy_and_motion": "O 77%, Al 20%; stretches Al–O"}, {"frequency_cm-1": 794, "symmetry": "A", "area_percent_of_strongest": 24, "kinetic_energy_and_motion": "O 73%, Al 27%; stretches Al–O"}, {"frequency_cm-1": 796, "symmetry": "A", "area_percent_of_strongest": 16, "kinetic_energy_and_motion": "O 78%, Al 21%; stretches Al–O"}, {"frequency_cm-1": 806, "symmetry": "A", "area_percent_of_strongest": 56, "kinetic_energy_and_motion": "O 81%, Al 18%; stretches Al–O"}, {"frequency_cm-1": 851, "symmetry": "A", "area_percent_of_strongest": 44, "kinetic_energy_and_motion": "O 77%, Al 19%; stretches Al–O"}, {"frequency_cm-1": 873, "symmetry": "A", "area_percent_of_strongest": 16, "kinetic_energy_and_motion": "O 70%, Al 23%; stretches Al–O"}, {"frequency_cm-1": 935, "symmetry": "A", "area_percent_of_strongest": 5, "kinetic_energy_and_motion": "N 69%, O 15%, Al 15%; stretches Al–N"}], "optical_modes_by_where_symmetry_allows_them": {"Raman and infrared": "78A"}, "mean_electronic_permittivity": 3.08}, "structure": {"cell": {"a": 5.58, "b": 5.642, "c": 7.872, "alpha": 89.85, "beta": 88.84, "gamma": 89.77}, "sites": [["Al", "1a", 0, 0, 0], ["Al", "1a", 0.0009, 0.4875, 0.0002], ["Al", "1a", 0.0145, 0.2455, 0.6168], ["Al", "1a", 0.0311, 0.7396, 0.3555], ["Al", "1a", 0.2668, 0.2421, 0.2382], ["Al", "1a", 0.2721, 0.7498, 0.7372], ["Al", "1a", 0.5007, 0.745, 0.1191], ["Al", "1a", 0.5196, 0.236, 0.8568], ["Al", "1a", 0.5343, 0.002, 0.4844], ["Al", "1a", 0.5328, 0.4884, 0.4743], ["Al", "1a", 0.7596, 0.7499, 0.738], ["O", "1a", 0.0163, 0.9745, 0.7453], ["O", "1a", 0.0171, 0.5157, 0.7461], ["O", "1a", 0.035, 0.4869, 0.2278], ["O", "1a", 0.0365, 0.9951, 0.2283], ["O", "1a", 0.242, 0.7405, 0.978], ["O", "1a", 0.2484, 0.2436, 0.9927], ["O", "1a", 0.2812, 0.2465, 0.4818], ["O", "1a", 0.283, 0.7342, 0.4968], ["O", "1a", 0.497, 0.4889, 0.245], ["O", "1a", 0.4975, 0.9958, 0.2508], ["O", "1a", 0.5161, 0.5079, 0.7297], ["O", "1a", 0.7531, 0.2488, 0.4987], ["O", "1a", 0.7619, 0.7383, 0.4896], ["O", "1a", 0.7754, 0.7425, 0.9853], ["O", "1a", 0.7877, 0.2458, 0.972], ["N", "1a", 0.5149, 0.9737, 0.727]], "relaxed_in": "r²SCAN", "starting_structure": "a calculated one from the Materials Project"}, "ground_state": {"method": "r²SCAN", "program": "dft", "energy_above_hull_meV_per_atom": 53, "magnetic_order": "none"}, "notes_on_the_results": {"notes": ["The line at 220 cm⁻¹ is 95% as strong as the strongest, so a small error could make them change places.", "In the vibration at 448 cm⁻¹, with the largest move of an atom taken as 0.1 Å, the first-order changes of length include −0.10 to +0.10 Å for Al–O (1.75 to 2.07 Å long, and changing most at 1.94).", "For the three strongest lines, the sites with at least 15% of the kinetic energy are: none in the A line at 448 cm⁻¹; none in the A line at 220 cm⁻¹; O3 (23%) and O15 (20%) in the A line at 806 cm⁻¹. An element's sites are numbered in the structure's order.", "Polar modes are given at their transverse frequencies, with only the Raman area that is scattered within about 15 cm⁻¹ of those. Their longitudinal and oblique waves scatter at other frequencies, up to 981 cm⁻¹, and are left out of the lines, the total and the shares.", "The structure was relaxed with older ones, and in this build has forces of up to 0.02 eV/Å. The vibrations, the Born charges and the permittivity have the older ones too."]}, "run_times": {"this_property": ["r²SCAN DFPT Γ-point phonons, permittivity and Born charges with their ground state (27 atoms, 36 k-points, further k-points of its own for the field's response): 62 s on 16 vCPUs (AMD EPYC).", "r²SCAN DFPT Raman tensors and χ⁽²⁾ with their ground state (27 atoms, 18 k-points, further k-points of its own for the field's response): 6.2 min on 16 vCPUs (Intel Xeon).", "Together these used 1.9 vCPU-hours."]}}